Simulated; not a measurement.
{"formula": "ScNbCo", "space_group": "C2/m", "property": "plasma frequency and Fermi velocity", "method": {"name": "r²SCAN", "program": "The DFT code and BoltzTraP2 26.3.1", "known_error": "In our tests on 28 metals, its plasma frequencies missed the measured ones by 13% in the median and were mostly too high, most of all in the magnets Fe and FeSn, at 1.7 and 2.6 times the measured."}, "notes": ["BoltzTraP2 interpolated the bands from 713 irreducible k-points. The sums over the Fermi surface are at 300 K, without spin–orbit coupling. The plasma frequency is Drude's, unscreened. All electrons are taken to have one mean free path λ, which isn't calculated. Correlations that make electrons heavier are left out.", "The remaining notes are on the crystal's structure and ground state.", "r²SCAN puts the magnetic metals Cr, Fe and Co too low in energy beside many of their compounds, so one that has been made can seem unstable, most of all where that element is among its competing phases."], "structure": {"cell": {"a": 10.224, "b": 4.107, "c": 9.869, "beta": 96.74}, "sites": [["Sc", "4i", 0.0817, 0, 0.15], ["Sc", "4i", 0.4134, 0, 0.3341], ["Nb", "4i", 0.1411, 0, 0.4567], ["Nb", "4i", 0.2173, 0, 0.8816], ["Co", "4i", 0.3037, 0, 0.654], ["Co", "4i", 0.3984, 0, 0.0545]], "relaxed_in": "r²SCAN", "starting_structure": "a calculated one from the Alexandria database"}, "values": {"plasma_frequency_eV": 2.36, "rms_fermi_velocity_1e5_m_per_s": 2.2, "resistivity_times_mean_free_path_1e-16_ohm_m2": 20.9, "lowest_plasma_frequency_eV": 2.0, "highest_plasma_frequency_eV": 2.61, "resistivity_times_mean_free_path_along_best_axis_1e-16_ohm_m2": 17.8, "resistivity_times_mean_free_path_along_worst_axis_1e-16_ohm_m2": 27.9}, "ground_state": {"method": "r²SCAN", "program": "dft", "energy_above_hull_meV_per_atom": 110, "magnetic_order": "none"}, "notes_on_the_results": {"notes": ["The plasma frequency is 2.61 eV along b, 2.43 at 2° from [101] and 2.00 at 4° from [10−1], with a root mean square of 2.36. On their own k-mesh, these sums have 0.76 states per eV and atom at the Fermi level.", "The resistivity times λ is 17.8 × 10⁻¹⁶ Ω m² along b, 19.4 at 3° from [101] and 27.9 at 5° from [10−1], with a harmonic mean of 20.9."]}, "run_times": {"this_property": ["r²SCAN single point with band energies, 5 runs (12 atoms, 240 k-points): from 17 s (bands at 320 k-points) to 56 s (bands at 314 k-points) on 16 vCPUs, summing to 3.0 min.", "BoltzTraP2, band interpolation and Boltzmann transport, 3 runs (12 atoms): from 3 s (8 bands, 112 irreducible k-points) to 6 s (9 bands, 713 irreducible k-points) on 4 vCPUs (AMD EPYC), summing to 12 s.", "Together these used 50 vCPU-minutes."]}}